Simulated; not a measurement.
{"formula": "Cu3V(PO4)4", "space_group": "Pm", "property": "magnetic ground state among collinear orders", "method": {"name": "r²SCAN", "program": "dft", "known_error": "On oxides and halides that come out as metals without a U in our tests, it told rightly whether a magnet has a net moment or is an antiferromagnet in 25 of 44, and gave moments to 32 of 38 that have no magnetic order. Its competing phases and elements may have used any of our builds. Put on one zero, their energies agreed within 0.13 meV per atom in nine of ten, but about one magnetic run in fifty ended in another state."}, "notes": ["The moments are spins alone, and a site's is that within a sphere whose radius is about 0.4 of its atom's shortest bond.", "A label such as Cu1 counts that element's sites, in the structure's order.", "Without a U, r²SCAN can turn an insulating oxide or halide with moments into a metal.", "r²SCAN can give a metal moments that are too large, or that the real one lacks, and can choose the wrong order."], "caution": "Some of these results are doubtful; see the notes after them.", "structure": {"cell": {"a": 4.777, "b": 5.793, "c": 9.631, "beta": 90.28}, "sites": [["Cu", "1a", 0, 0, 0], ["Cu", "1a", 0.3535, 0, 0.5101], ["Cu", "1b", 0.5217, 0.5, 0.9488], ["V", "1b", 0.8922, 0.5, 0.4469], ["P", "1a", 0.5469, 0, 0.8191], ["P", "1a", 0.862, 0, 0.3147], ["P", "1b", 0.0475, 0.5, 0.1255], ["P", "1b", 0.3153, 0.5, 0.6326], ["O", "1a", 0.1753, 0, 0.3375], ["O", "1a", 0.2326, 0, 0.8408], ["O", "1a", 0.5949, 0, 0.6618], ["O", "1a", 0.7713, 0, 0.1658], ["O", "1b", 0.0909, 0.5, 0.2926], ["O", "1b", 0.2865, 0.5, 0.7855], ["O", "1b", 0.6204, 0.5, 0.5841], ["O", "1b", 0.733, 0.5, 0.1138], ["O", "2c", 0.1996, 0.2895, 0.0671], ["O", "2c", 0.1494, 0.3024, 0.5565], ["O", "2c", 0.7057, 0.2052, 0.8889], ["O", "2c", 0.7284, 0.216, 0.3925]], "relaxed_in": "r²SCAN", "starting_structure": "a calculated one from the Materials Project"}, "values": {"magnetic_order": "ferrimagnetic", "kind_of_order_is_decided_in_this_method": false, "net_moment_μB_per_formula_unit": 2.0, "magnetisation_T": 0.087, "site_moments_μB": {"Cu1": 0.96, "Cu2": -0.67, "Cu3": 0.85, "O1": -0.05, "O2": 0.11, "O4": 0.05, "O6": 0.04, "O8": 0.08, "O9": 0.11, "O11": 0.17}, "spin_polarisation_at_fermi_level_percent": -100, "whole_band_gap_of_the_insulating_spin_eV": 0.61, "list_of_orders": [{"order": "the ground state's order (spins opposed in none of the Cu1–Cu3 pairs at 3.72 Å, none at 3.85 Å, all of the Cu1–Cu2 pairs at 5.02 Å and all at 5.19 Å)", "energy_meV_per_magnetic_atom": -4.1}, {"order": "parallel spins", "energy_meV_per_magnetic_atom": 0}, {"order": "spins opposed in all of the Cu1–Cu3 pairs at 3.72 Å, none at 3.85 Å, all of the Cu1–Cu2 pairs at 5.02 Å and none at 5.19 Å", "energy_meV_per_magnetic_atom": 2.7}]}, "ground_state": {"method": "r²SCAN", "program": "dft", "energy_above_hull_meV_per_atom": 86}, "notes_on_the_results": {"notes": ["By their coarse meshes of k-points, the list's energies can be several meV off.", "The polarisation is averaged over about 0.1 eV, and is negative since it favours the minority spin.", "The magnetic order is undecided, since the lowest states are too close to rank with confidence. One of them has opposed spins and no net moment, and the values are for another. Spins are parallel out to 4.78 Å, and opposed in all of the Cu1–Cu2 pairs at 5.02 Å and in all of the Cu2–Cu3 pairs at 5.18 Å.", "This is the lowest state found from 15 collinear starts. The list's distances and energies, per Cu, are from rougher runs with fewer k-points, on the structure relaxed from parallel spins. With the full k-points, and relaxed only where that promised a gain, this state lies 4.1 meV per Cu below parallel spins. Relaxing this order promised next to no gain, so its structure is the one to which the parallel start relaxed. The list leaves out further states, from +3.0 up.", "It is a half-metal, with its gap in the majority spin."]}}